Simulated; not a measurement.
{"formula": "Sr2ZnMoO6", "space_group": "I4/m", "property": "point defect", "of": {"defect": "N on O's site", "site": ["O", "4e", 0, 0, 0.2607]}, "method": {"name": "DD-RSH-CAM supercell at one k-point, with the atoms held where r²SCAN left them after a search in PBEsol, and corrected for its size", "program": "VASP 6.6.1, with our DFT code for the band gap and the permittivities, and pydefect 0.10.1 for the correction", "known_error": "Four deep acceptors' levels were 0.4 to 1.2 eV deeper than measured."}, "notes": ["VASP then ran DD-RSH-CAM on six of the defect's structures and on the perfect cell, with the atoms held. Those are the states that were stable in r²SCAN or might become so, and the hybrid hasn't tested any other charge. The valence-band top is the perfect cell's highest level, moved by r²SCAN's step from its k-point to the true top, and the gap of 4.7 eV is DD-RSH-CAM's by our DFT code. DD-RSH-CAM's share of exact exchange falls from 100% at short range to 21% at long range, which is the inverse of the crystal's electronic permittivity, and is half way between at 0.3 Å. Where a band edge is made of d levels whose shell isn't full, DD-RSH-CAM's gap can be far too wide: by 1 to 3 eV in the monoxides from MnO to NiO (Liu et al., 2020, J. Phys.: Condens. Matter 32, 015502). In our tests it is 0.7 eV too wide in TiO₂, whose shell is empty, and in LiCoO₂, whose cobalt has no moment, it is 6.5 eV where HSE06 gives 4.2.", "Only the nearest neighbours are listed, so longer bonds may be left out.", "The remaining notes are on the crystal's structure and ground state.", "The gap in r²SCAN is typically 20 to 30% too narrow, by our tests."], "caution": "Some of these results are doubtful; see the notes after them.", "structure": {"cell": {"a": 5.562, "c": 8.019}, "sites": [["Sr", "4d", 0, 0.5, 0.25], ["Zn", "2a", 0, 0, 0], ["Mo", "2b", 0, 0, 0.5], ["O", "4e", 0, 0, 0.2607], ["O", "8h", 0.2189, 0.302, 0]], "relaxed_in": "r²SCAN", "starting_structure": "a measured one from the Crystallography Open Database"}, "values": {"host_band_gap_eV": 4.7, "stable_charges": null, "transition_levels": [{"charges": "+3/+2", "above_valence_band_eV": 2.1, "below_conduction_band_eV": 2.6}, {"charges": "+2/-1", "above_valence_band_eV": null, "below_conduction_band_eV": null}]}, "ground_state": {"method": "r²SCAN", "program": "our DFT code", "energy_above_hull_meV_per_atom": 3, "magnetic_order": "none"}, "notes_on_the_results": {"notes": ["Charges from +3 to −1 were calculated, in a supercell of 60 atoms whose images lie 9.7 Å apart. There, at one mean-value k-point, away from Γ, VASP relaxed 19 defect structures with PBEsol, and then, with r²SCAN, the best at each charge that the defect held. A relaxation stops, often at its first step in the second functional, once it is predicted to gain under 4 meV more in the first or 8 meV in the second, and that gain is counted. One that runs out of steps may have up to 50 meV left. The size correction (after Kumagai and Oba) uses a static permittivity of 30 to 37 by axis. Of two sites it is on the one that is lowest at a charge of −1, by 0.08 eV in PBEsol. Its other charges were started only there, and on another site its levels may differ.", "The study in r²SCAN has these doubts. The closed shell at a charge of +1 came out unstable beside a stable open one, from whose structure it wasn't started. So a lower form or spin of it may have been missed, and its energy and levels aren't settled. That charge may be the lowest in mid-gap, so the energy there isn't settled. The hybrid ran only on its structures, so a level beside a charge of +1 isn't settled here either.", "As the Fermi level rises through the gap, the defect's charge seems to go from +3 to +2, then −1. (+3/+2) lies 2.10 eV above the valence-band top and 2.60 eV below the conduction-band bottom. (+2/−1) isn't settled, and came out 2.61 eV above the valence-band top and 2.09 eV below the conduction-band bottom. It takes more than one electron at once (negative U), and there the charge +1 lies 0.27 eV higher and 0 lies 0.57 eV higher.", "Counting from the valence-band top, the study from r²SCAN's energies, in HSE06's gap of 3.6 eV, has (+3/+2) at 1.19 eV; (+2/−1) at 1.64 eV. That puts (+3/+2) 2.45 eV and (+2/−1) 2.01 eV below HSE06's conduction-band bottom. Not all of that study's levels are settled.", "At a charge of −1, it has 1 Mo at 1.77 Å and 1 Zn at 2.03 Å, where O had 1 Mo at 1.92 Å and 1 Zn at 2.09 Å. At a charge of +2, with one unpaired electron and 63% of the atoms' spin on one N, it has 1 O at 1.36 Å and 1 Zn at 2.07 Å, where O had 1 Mo at 1.92 Å and 1 Zn at 2.09 Å (of which 1 Mo is now 2.18 Å away), and one O atom has moved 1.6 Å towards the defect's site. At a charge of +3, it has 2 O at 1.35 to 1.60 Å and 1 Mo at 1.97 Å, where O had 1 Mo at 1.92 Å and 1 Zn at 2.09 Å (of which 1 Zn is now 3.42 Å away), and lies 1.6 Å off the site.", "At a charge of −1, DD-RSH-CAM leaves a force of 1.7 eV/Å, net of any in the perfect cell, on an atom, so that state might gain up to some tenths of an eV by relaxing."]}, "run_times": {"this_property": ["Our DFT code, r²SCAN DFPT permittivity and Born charges with their ground state (10 atoms, 5×5×5 k-mesh, further k-points of its own for the field's response): 10 s on 16 vCPUs (AMD EPYC).", "Our DFT code, RPA@r²SCAN dielectric matrix at one q-point with its ground state (10 atoms, 4 k-points, 1,113 empty bands, 150 eV screening cutoff): 14 s on 16 vCPUs (AMD EPYC).", "Our DFT code, DD-RSH-CAM single point (10 atoms, 4×4×4 k-mesh): 24 s on 16 vCPUs (AMD EPYC).", "Our DFT code, DD-RSH-CAM's screened stand-in single point with band energies (10 atoms, 4×4×4 k-mesh, bands at 4 k-points): 48 s on 16 vCPUs (AMD EPYC).", "Our DFT code, r²SCAN single point (10 atoms, 4×4×4 k-mesh): 12 s on 4 vCPUs (AMD EPYC 7R43).", "Our DFT code, HSE06 single point with band energies (10 atoms, 4×4×4 k-mesh, bands at 4 k-points): 35 s on 16 vCPUs (AMD EPYC).", "Our DFT code, r²SCAN single point with band energies (10 atoms, 6×6×6 k-mesh, bands at 4 k-points): 8 s on 4 vCPUs (AMD EPYC).", "Our DFT code, r²SCAN DFPT Γ-point phonons, permittivity and Born charges with their ground state (10 atoms, 5×5×5 k-mesh, further k-points of its own for the field's response): 21 s on 16 vCPUs (AMD EPYC).", "pydefect, finite-size charge corrections, 30 runs: 1 to 4 s each on 4 vCPUs, summing to 71 s.", "Its runs, timed or not, include those on the perfect crystal, and the semilocal search for the defect's structures."]}}